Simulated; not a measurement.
{"formula": "Rh2NiGa", "space_group": "P4/mmm", "property": "Bader charges", "method": {"name": "r²SCAN, with Bader's analysis of the density", "program": "our DFT code", "known_error": "In our tests on over 100 crystals, our DFT code's and VASP's mean charges of an element differed by 0.01 e in the median, and by about 0.3 e at most, in perchlorates, where our DFT code's match a calculation with all the electrons."}, "notes": ["A Bader charge is not an oxidation state: in a salt it's usually smaller, and in an alloy it also counts how the atoms share the space.", "Our own script averages the atoms' charges, and gives any maximum of the density on a bond between two like atoms of a non-metal or metalloid to those atoms.", "Electrons between the atoms, as in an electride, count as an atom's unless the density has a maximum there.", "The remaining notes are on the crystal's structure and ground state.", "r²SCAN can give a metal moments that are too large, or that the real one lacks, and can choose the wrong order."], "caution": "The crystal's structure or ground state is in some doubt; see the notes after the results.", "values": {"mean_charges_e": {"Rh": -0.46, "Ni": 0.26, "Ga": 0.66}, "mean_basin_volumes_Å3": {"Rh": 15.5, "Ni": 10.4, "Ga": 10.5}}, "structure": {"cell": {"a": 4.177, "c": 2.975}, "sites": [["Rh", "2e", 0, 0.5, 0.5], ["Ni", "1a", 0, 0, 0], ["Ga", "1c", 0.5, 0.5, 0]], "relaxed_in": "r²SCAN", "starting_structure": "a calculated one from the Open Quantum Materials Database"}, "ground_state": {"method": "r²SCAN", "program": "our DFT code", "energy_above_hull_meV_per_atom": 23, "magnetic_order": "ferromagnetic", "kind_of_order_is_decided_in_this_method": false}, "notes_on_the_results": {"notes": ["The remaining notes are on the crystal's structure and ground state.", "The crystal lies 23 meV per atom above another structure of this formula, one from the Materials Project in space group Fm-3m.", "The magnetic order is undecided, since the lowest states are too close to rank with confidence."]}, "run_times": {"this_property": ["Our DFT code, r²SCAN single point with Bader charges (4 atoms, 3,840 k-points, spin-polarised): 1.8 min on 4 vCPUs (AMD EPYC)."]}}